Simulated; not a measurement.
{"formula": "TlBa2O3Br", "space_group": "P4/nmm", "property": "Bader charges", "method": {"name": "r²SCAN, with Bader's analysis of the density", "program": "our DFT code", "known_error": "In our tests on over 100 crystals, our DFT code's and VASP's mean charges of an element differed by 0.01 e in the median, and by about 0.3 e at most, in perchlorates, where our DFT code's match a calculation with all the electrons."}, "notes": ["Sites are numbered by element in the order of the structure's list, and are given only where an element's atoms differ by 0.05 e or more.", "A Bader charge is not an oxidation state: in a salt it's usually smaller, and in an alloy it also counts how the atoms share the space.", "Our own script averages the atoms' charges, and gives any maximum of the density on a bond between two like atoms of a non-metal or metalloid to those atoms.", "The values leave out spin–orbit coupling."], "caution": "The crystal's structure or ground state is in some doubt; see the notes after the results.", "structure": {"origin_choice": 2, "cell": {"a": 4.375, "c": 15.481}, "sites": [["Tl", "2c", 0.25, 0.25, 0.2074], ["Ba", "2c", 0.25, 0.25, 0.6585], ["Ba", "2c", 0.25, 0.25, 0.9065], ["Br", "2c", 0.25, 0.25, 0.4244], ["O", "2c", 0.25, 0.25, 0.0668], ["O", "4f", 0.75, 0.25, 0.2323]], "relaxed_in": "r²SCAN", "starting_structure": "a calculated one, made by putting other elements into a structure from the Materials Project or the Crystallography Open Database and relaxing it with the learned potential PET-OMat"}, "values": {"mean_charges_e": {"Tl": 1.48, "Ba": 1.56, "Br": -0.76, "O": -1.28}, "charges_of_unlike_sites_e": {"O1": -1.33, "O2": -1.25}, "mean_basin_volumes_Å3": {"Tl": 15.9, "Ba": 25.0, "Br": 35.5, "O": 15.6}}, "ground_state": {"method": "r²SCAN", "program": "our DFT code", "energy_above_hull_meV_per_atom": 17, "magnetic_order": "none"}, "notes_on_the_results": {"notes": ["The remaining notes are on the crystal's structure and ground state.", "The crystal lies 17 meV per atom above another structure of this formula, one from our own calculations in space group P6_3/mmc.", "In r²SCAN, a gap as narrow as this crystal's is often half the real one, or less."]}, "run_times": {"this_property": ["Our DFT code, r²SCAN single point with Bader charges (14 atoms, 144 k-points): 26 s on 4 vCPUs (Intel Xeon)."]}}